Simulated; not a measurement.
{"formula": "PtAsP", "space_group": "P2_13", "property": "band gap", "method": {"name": "HSE06, without phonons or spin–orbit coupling, but for the values that name the coupling", "program": "dft", "known_error": "In our tests on nine compounds of Pd, Pt or Ir without moments, none an oxide, fluoride or chloride, HSE06 missed the measured gap by 0.3 eV on average, either way."}, "notes": ["HSE06's band edges were sought on its k-mesh, at points where the ground state's bands lie at or near their edges, and where its own levels pointed to a narrower gap. So a place that symmetry doesn't fix is usually taken from those bands, and is only rough.", "The change that spin–orbit coupling makes to the gap is from HSE06 made self-consistent with it.", "Coordinates of k are in the reciprocal axes of the conventional cell."], "values": {"band_gap_eV": 1.12, "gap_type": "indirect", "valence_top_at": "near k = (0.39, 0.37, 0)", "conduction_bottom_at": "R", "least_direct_gap_eV": 1.79, "least_direct_gap_at": "near k = (0.37, 0.33, 0.07)", "band_gap_with_spin_orbit_eV": 1.11, "least_direct_gap_with_spin_orbit_eV": 1.79}, "structure": {"cell": {"a": 5.866}, "sites": [["Pt", "4a", 0.2591, 0.2591, 0.2591], ["As", "4a", 0.636, 0.636, 0.636], ["P", "4a", 0.8628, 0.8628, 0.8628]], "relaxed_in": "r²SCAN", "starting_structure": "a calculated one from the Materials Project"}, "ground_state": {"method": "r²SCAN", "program": "dft", "energy_above_hull_meV_per_atom": 17, "band_gap_eV": 0.81, "band_gap_with_spin_orbit_eV": 0.79, "magnetic_order": "none"}, "run_times": {"this_property": ["HSE06 single point with band energies, 2 runs (12 atoms): 20 s (3×3×3 k-mesh, bands at 3 k-points) and 57 s (5×5×5 k-mesh, bands at 6 k-points) on 16 vCPUs (AMD EPYC).", "HSE06+SOC single point with band energies (12 atoms, 3×3×3 k-mesh, bands at 3 k-points): 2.9 min on 16 vCPUs (AMD EPYC).", "Together these used 67 vCPU-minutes."]}}